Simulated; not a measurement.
{"formula": "Pd2Zn5", "space_group": "C2/c", "property": "plasma frequency and Fermi velocity", "method": {"name": "r²SCAN", "program": "The DFT code and BoltzTraP2 26.3.1", "known_error": "In our tests on 28 metals, its plasma frequencies missed the measured ones by 13% in the median and were mostly too high, most of all in the magnets Fe and FeSn, at 1.7 and 2.6 times the measured."}, "notes": ["BoltzTraP2 interpolated the bands from 2143 irreducible k-points. The sums over the Fermi surface are at 300 K, without spin–orbit coupling. The plasma frequency is Drude's, unscreened. All electrons are taken to have one mean free path λ, which isn't calculated. Correlations that make electrons heavier are left out."], "caution": "The crystal's structure or ground state is in some doubt; see the notes after the results.", "structure": {"cell": {"a": 12.209, "b": 4.647, "c": 6.942, "beta": 94.02}, "sites": [["Pd", "8f", 0.0798, 0.1776, 0.1069], ["Zn", "4e", 0, 0.6867, 0.25], ["Zn", "8f", 0.1354, 0.3252, 0.4615], ["Zn", "8f", 0.2152, 0.1574, 0.8243]], "relaxed_in": "r²SCAN", "starting_structure": "a calculated one from the Alexandria database"}, "values": {"plasma_frequency_eV": 6.49, "rms_fermi_velocity_1e5_m_per_s": 8.93, "resistivity_times_mean_free_path_1e-16_ohm_m2": 11.1, "lowest_plasma_frequency_eV": 5.76, "highest_plasma_frequency_eV": 6.88, "resistivity_times_mean_free_path_along_best_axis_1e-16_ohm_m2": 10.1, "resistivity_times_mean_free_path_along_worst_axis_1e-16_ohm_m2": 13.5}, "ground_state": {"method": "r²SCAN", "program": "dft", "energy_above_hull_meV_per_atom": 33, "magnetic_order": "none"}, "notes_on_the_results": {"notes": ["The plasma frequency is 6.88 eV at 9° from [101], 6.76 along b and 5.76 at 22° from [10−1], with a root mean square of 6.49. On their own k-mesh, these sums have 0.28 states per eV and atom at the Fermi level.", "The resistivity times λ is 10.1 × 10⁻¹⁶ Ω m² along b, 10.3 at 4° from [101] and 13.5 at 22° from c, with a harmonic mean of 11.1.", "The remaining notes are on the crystal's structure and ground state.", "Learned potentials relaxed some other structures of this formula and put them higher, and DFT didn't calculate them, so one may still be lower."]}, "run_times": {"this_property": ["r²SCAN single point with band energies, 8 runs (14 atoms, 240 k-points): from 15 s (bands at 112 k-points) to 45 s (bands at 1,072 k-points) on 16 vCPUs (AMD EPYC), summing to 4.0 min.", "BoltzTraP2, band interpolation and Boltzmann transport, 4 runs (14 atoms, 7 bands): from 11 s (112 irreducible k-points) to 36 s (2,143 irreducible k-points) on 4 vCPUs (AMD EPYC), summing to 78 s.", "Together these used 69 vCPU-minutes."]}}